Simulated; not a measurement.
{"formula": "As2TeSeI2", "space_group": "Pm", "property": "spin–orbit splittings at the band edges", "method": {"name": "r²SCAN with spin–orbit coupling", "program": "dft", "known_error": "In our tests on 11 semiconductors with no atom heavier than tellurium, r²SCAN's split-off energies were typically 5% under the measured ones (in Carrier and Wei, arXiv:cond-mat/0403409), while its gaps are usually too narrow, and its spin splittings have had only one test against measurement (Sakano et al., arXiv:1205.3005)."}, "notes": ["The bands, and so the gap, were made self-consistent with spin–orbit coupling, with no atom moved.", "Coordinates of k are in the reciprocal axes of the conventional cell.", "The remaining notes are on the crystal's structure and ground state.", "The gap in r²SCAN+rVV10 is typically 20 to 30% too narrow, by our tests.", "With spin–orbit coupling a gap in r²SCAN+rVV10 is usually too narrow, so it needn't be nearer the real one than the gap without."], "structure": {"cell": {"a": 6.989, "b": 3.975, "c": 6.822, "beta": 91.26}, "sites": [["As", "1a", 0, 0, 0], ["As", "1b", 0.441, 0.5, 1.0039], ["Te", "1a", 0.3048, 0, 0.25], ["Se", "1b", 0.1421, 0.5, 0.7942], ["I", "1a", 0.6221, 0, 0.7273], ["I", "1b", 0.8211, 0.5, 0.2696]], "relaxed_in": "r²SCAN+rVV10", "starting_structure": "a calculated one from the Open Quantum Materials Database"}, "values": {"r²SCAN_gap_without_the_coupling_eV": 1.19, "r²SCAN_gap_with_the_coupling_eV": 1.01, "valence_top_at": "near k = (0.33, 0.13, 0.08)", "conduction_bottom_at": "near k = (0, 0.01, 0.5)", "valence_spin_splitting_meV": 140, "conduction_spin_splitting_meV": 25, "conduction_spin_splitting_coefficient_α_eV_Å": 0.77}, "ground_state": {"method": "r²SCAN+rVV10", "program": "dft", "energy_above_hull_meV_per_atom": 10, "magnetic_order": "none"}, "notes_on_the_results": {"notes": ["Without the coupling, neither edge is a threefold level that lies clear of the other bands, so no split-off energy is given.", "Spins at the valence edge: the band's two branches lie 141 meV apart. The edge is a valley away from the k-points at which time reversal makes them meet, so it has no linear coefficient. Of such points the band comes nearest to the edge at the zone-boundary point k = (0.5, 0, 0), 159 meV lower, near which its branches part by 2αk, with α of 1.25 eV Å along [0 1 0], 0.46 roughly along [1 0 0], and next to nothing at right angles to both.", "Spins at the conduction edge: the band's two branches lie 25 meV apart. The edge lies 0.016 Å⁻¹ from the zone-boundary point k = (0, 0, 0.5), where time reversal makes them meet, and 4.5 meV lower than the band there. Near that point they part by 2αk, with a linear coefficient α of 0.77 eV Å along [0 1 0], 0.13 along [3 0 −2], and next to nothing at right angles to both. The spins keep mostly to one axis, roughly along [1 0 1]. Their component along it makes up 97% of their squared length, with each direction of k weighted by its splitting squared. Rashba's pattern makes up 55% of the spins' squared length, with the same weights."]}, "run_times": {"this_property": ["r²SCAN single point, 2 runs (6 atoms): 15 s (48 k-points) and 22 s (192 k-points) on 4 vCPUs (Intel Xeon).", "r²SCAN single point with band energies, 4 runs (6 atoms, 48 k-points): from 10 s (bands at 10 k-points) to 48 s (bands at 105 k-points) on 4 vCPUs (Intel Xeon), summing to 1.7 min.", "r²SCAN+SOC single point with band energies (6 atoms, 48 k-points, with a search for the band edges over many further k-points): 29 s on 16 vCPUs (AMD EPYC).", "Together these used 17 vCPU-minutes."]}}